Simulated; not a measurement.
{"formula": "C32H26O6", "space_group": "P-1", "property": "orbital make-up of the electronic states", "method": {"name": "r²SCAN+rVV10, with Löwdin's projections of the states", "program": "our DFT code", "known_error": "In our tests on 61 crystals, our DFT code and VASP agreed within 0.05 eV on a centre and 1 point on a share nine times in ten, but another choice of orbitals often changes a share by 10 to 60% of itself, and typically moves a centre by 0.1 eV, or by 0.3 for an early metal's d and 0.7 for a metal's p."}, "notes": ["Our DFT code projects the states on free atoms' orbitals, made orthogonal by Löwdin's method, and our own script averages over energy, so counts and shares are approximate.", "A shell's centre is the mean energy of the middle 80% of its filled states, over all its element's atoms, and its marks are the means around their 10% and 90% points. Its count includes its share of the bonds, so a formally empty shell has one too.", "What a shell has below the lowest energy that is counted, as in the 2s bands of N, O and F, is left out, so its count can be short.", "Energies are from the valence-band top, and states are counted down to −12 eV. A shell may have gaps between its marks, so its centre is a mean and needn't be a level. Weight in a distant band can pull a mark far out, and the centre too.", "The shares of the highest filled and the lowest empty state are means over any states that are degenerate with them. Those within 0.3 eV can differ, since a flatter band nearby can outweigh that state.", "The rest of the states lies in shells that aren't named, such as most elements' outer s, or in no orbital, as between the atoms.", "The remaining notes are on the crystal's structure and ground state.", "In a crystal of molecules, the gap in r²SCAN+rVV10 was typically 35 to 45% narrower than by G₀W₀ in our tests."], "values": {"filled_shells": {"C 2p": {"electrons_per_atom": 2.7, "centre_eV": -5.08, "lower_mark_eV": -9.3, "upper_mark_eV": -1.1}, "H 1s": {"electrons_per_atom": 0.7, "centre_eV": -5.57, "lower_mark_eV": -9.3, "upper_mark_eV": -2.9}, "O 2p": {"electrons_per_atom": 4.3, "centre_eV": -4.15, "lower_mark_eV": -7.8, "upper_mark_eV": -0.6}}, "shares_within_0.3_eV_of_the_valence_band_top_percent": {"C 2p": 70, "O 2p": 25, "H 1s": 3, "the rest": 1}, "shares_within_0.3_eV_of_the_conduction_band_bottom_percent": {"C 2p": 77, "O 2p": 18, "H 1s": 1, "the rest": 4}, "shares_of_the_highest_filled_state_percent": {"C 2p": 68, "O 2p": 27, "H 1s": 4, "the rest": 1}, "shares_of_the_lowest_empty_state_percent": {"C 2p": 77, "O 2p": 18, "H 1s": 1, "the rest": 4}}, "structure": {"cell": {"a": 7.352, "b": 8.17, "c": 10.553, "alpha": 68.69, "beta": 74.6, "gamma": 87.7}, "sites": [["C", "2i", 0.0226, 0.3403, 0.3739], ["C", "2i", 0.0375, 0.2928, 0.5103], ["C", "2i", 0.1192, 0.2523, 0.2873], ["C", "2i", 0.156, 0.1606, 0.5595], ["C", "2i", 0.1661, 0.1066, 0.7068], ["C", "2i", 0.1841, 0.8432, 0.914], ["C", "2i", 0.2325, 0.1166, 0.338], ["C", "2i", 0.2286, 0.6705, 0.9711], ["C", "2i", 0.2365, 0.9307, 0.7674], ["C", "2i", 0.2574, 0.0739, 0.4735], ["C", "2i", 0.3111, 0.0592, 0.1248], ["C", "2i", 0.3265, 0.5841, 0.8838], ["C", "2i", 0.3376, 0.8479, 0.6779], ["C", "2i", 0.3817, 0.6722, 0.7375], ["C", "2i", 0.399, 0.9466, 0.5218], ["C", "2i", 0.475, 0.5797, 0.2994], ["H", "2i", 0.0418, 0.6458, 0.4188], ["H", "2i", 0.0661, 0.5548, 0.6665], ["H", "2i", 0.1006, 0.2873, 0.1824], ["H", "2i", 0.1028, 0.9079, 0.9816], ["H", "2i", 0.1656, 0.0694, 0.1175], ["H", "2i", 0.1836, 0.6006, 0.0844], ["H", "2i", 0.394, 0.1824, 0.0552], ["H", "2i", 0.3574, 0.448, 0.9299], ["H", "2i", 0.3715, 0.9516, 0.0936], ["H", "2i", 0.3769, 0.5886, 0.2355], ["H", "2i", 0.4043, 0.612, 0.3911], ["H", "2i", 0.4225, 0.8549, 0.4664], ["H", "2i", 0.4005, 0.3302, 0.7628], ["O", "2i", 0.1051, 0.1963, 0.779], ["O", "2i", 0.322, 0.0163, 0.2654], ["O", "2i", 0.4726, 0.5969, 0.6452]], "relaxed_in": "r²SCAN+rVV10", "starting_structure": "a measured one from the Crystallography Open Database"}, "ground_state": {"method": "r²SCAN+rVV10", "program": "our DFT code", "energy_above_hull_meV_per_atom": 215, "magnetic_order": "none"}, "notes_on_the_results": {"notes": ["The remaining notes are on the crystal's structure and ground state.", "Its volume ends 6% smaller than in the measured structure from which it began. The calculation leaves out thermal and zero-point expansion."]}, "run_times": {"this_property": ["Our DFT code, r²SCAN+rVV10 single point with density of states (64 atoms, 48 k-points, 384-point k-mesh for the density of states): 4.3 min on 16 vCPUs (Intel Xeon)."]}}